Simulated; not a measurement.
{"formula": "GeVO4", "space_group": "I4_1md", "property": "quasiparticle band gap", "method": {"name": "G₀W₀ from r²SCAN, without phonons or spin–orbit coupling, but for the values that name the coupling", "program": "VASP 6.6.1", "known_error": "In our tests on 16 magnetic insulators of 3d metals, G₀W₀ from r²SCAN missed the measured gap, mostly an optical one, by 0.35 eV on average and by 1.1 at worst, and was usually too narrow."}, "notes": ["The d orbitals of V are filled as in the ground state, but neither r²SCAN nor G₀W₀ has a U.", "Whether the gap is direct is judged in the zone of the magnetic cell, which is twice as large as the crystal's primitive cell and folds its bands.", "VASP gives the quasiparticle levels, in the ground state's magnetic order, and our own scripts extrapolate them in k-points and basis and interpolate them between k-points.", "The remaining notes are on the crystal's structure and ground state.", "r²SCAN+U can choose the wrong magnetic order, or give one to a crystal that really has none.", "A U can give moments to a compound with one d electron that really has none, as it does the metal SrVO₃, and VO₂, whose ions really pair."], "values": {"band_gap_eV": 1.71, "gap_type": "indirect, but nearly direct", "least_direct_gap_eV": 1.78, "numerical_error_eV": 0.18, "band_gap_with_spin_orbit_eV": 1.65, "band_gap_in_r²SCAN_eV": 0.91, "quasiparticle_weight_at_valence_top": 0.69, "quasiparticle_weight_at_conduction_bottom": 0.69}, "structure": {"cell": {"a": 6.237, "c": 5.897}, "sites": [["Ge", "4a", 0, 0, 0], ["V", "4a", 0, 0, 0.4977], ["O", "8b", 0, 0.1944, 0.2452], ["O", "8b", 0, 0.1993, 0.7611]], "relaxed_in": "r²SCAN+U (U = 1 eV on V)", "starting_structure": "a calculated one from the Alexandria database"}, "ground_state": {"method": "r²SCAN+U", "program": "our DFT code", "energy_above_hull_meV_per_atom": 0, "band_gap_eV": 1.5, "magnetic_order": "antiferromagnetic"}, "notes_on_the_results": {"notes": ["By their charge within the atoms' spheres, at the nearest k-points that were calculated, the states at the top are 76% V d and 11% O p, and those at the bottom 77% V d. In these runs r²SCAN's own gap is 0.91 eV. The electrons' permittivity ε∞, in the RPA on r²SCAN's orbitals, is 6.9 on the finest mesh. The quasiparticles' weights Z are 0.69 at the top and 0.69 at the bottom.", "Convergence: meshes of 3 and 8 k-points, with the screening and the empty bands cut off at 100 eV, put the two edge states 1.87 eV apart. Extrapolating the mesh changes that by 0.00 eV, and extrapolating the basis by −0.15 eV. These steps are numerical, and only their sum is G₀W₀'s gap. The basis's effect was found on a coarse mesh, in the chemical cell with parallel spins, with cutoffs of up to 400 eV, and carried to these states by a fit on their orbitals. The gap's numerical error is about ±0.18 eV, mostly from the basis.", "With spin–orbit coupling and the spins along c, the gap is 1.65 eV. The shifts are those of like states in PBEsol+U, at the edges' k-points and others near them in energy. They are found in a fixed potential, so any reordering of the d orbitals is left out. Self-consistent r²SCAN+U was tried first, but didn't finish, or didn't reach this state or find its like levels."]}, "run_times": {"this_property": ["Our DFT code, r²SCAN+U single point with band energies (24 atoms, 180 k-points, bands at 1 k-point, spin-polarised): 21 s on 16 vCPUs (Intel Xeon)."]}}